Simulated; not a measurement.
{"formula": "ScUO4", "space_group": "P2_1/c", "property": "effective masses", "method": {"name": "r²SCAN+U without spin–orbit coupling or phonons, as the bare bands' conductivity masses, averaged over each edge's carriers at 300 K", "program": "The DFT code and BoltzTraP2 26.3.1"}, "notes": ["A carrier's mass is the harmonic mean over directions.", "The distance to the next band is the least at one k-point, among the states within 0.1 eV of the edge.", "The moments are held in their order, which a real crystal may have lost at 300 K. Another order, even of nearly the same energy, can halve or double a heavy mass.", "Values are capped at 50 mₑ. A heavier mass is only rough, and the interpolation's noise can make it far too light.", "These masses can depend strongly on the U, and with the same U two codes differed by a quarter in one of our tests. Real carriers in such a crystal may hop as small polarons, which are left out.", "In reality an actinide's 5f bands are much changed by spin–orbit coupling and by correlation, which are left out, so the figures for any edge that is made of them are only a rough guide.", "The remaining notes are on the crystal's structure and ground state.", "The ground state's moments on uranium are the spins alone, without the orbital moments that spin–orbit coupling brings. The real moments on uranium, and their order, may be quite different, or they may vanish.", "In our tests on UO₂, CeO₂ and CeF₃, the gap in r²SCAN+U was about 1 to 3 eV too narrow (against the measured gaps in Chen and Kaltsoyannis, J. Phys. Chem. C 126, 11426, 2022; Lukens et al., Chemical Science, 2023; and Itoh et al., Journal of Luminescence, 2009).", "With spin–orbit coupling a gap in r²SCAN+U is usually too narrow, so it needn't be nearer the real one than the gap without.", "r²SCAN+U can choose the wrong magnetic order, or give one to a crystal that really has none."], "caution": "Some of these results are doubtful; see the notes after them.", "values": {"electron_mass_mₑ": 2.8, "electron_masses_by_direction_mₑ": {"at 4° from the normal to the ab plane": 1.8, "along b": 2.9, "at 4° from a": 6.1}, "electron_density_of_states_mass_mₑ": 2.9, "effective_density_of_conduction_states_at_300_K_per_cm3": 1.2e+20, "distance_to_the_next_conduction_band_of_its_spin_eV": 0.0, "hole_mass_mₑ": "over 50", "hole_masses_by_direction_mₑ": {"along b": "over 50", "along c": "over 50", "normal to the bc plane": "over 50"}, "hole_density_of_states_mass_mₑ": 38, "effective_density_of_valence_states_at_300_K_per_cm3": 5.8e+21, "distance_to_the_next_valence_band_of_its_spin_eV": 0.0}, "structure": {"cell": {"a": 5.889, "b": 4.974, "c": 6.049, "beta": 112.28}, "sites": [["Sc", "2a", 0, 0, 0], ["U", "2d", 0.5, 0, 0.5], ["O", "4e", 0.158, 0.1921, 0.3454], ["O", "4e", 0.3412, 0.6859, 0.6465]], "relaxed_in": "r²SCAN+U (U = 1 eV on uranium)", "starting_structure": "a guess, made by putting other elements into another crystal's structure, and relaxing or resizing it with learned potentials"}, "ground_state": {"method": "r²SCAN+U", "program": "dft", "energy_above_hull_meV_per_atom": 13, "magnetic_order": "antiferromagnetic"}, "notes_on_the_results": {"notes": ["Holes: 51 mₑ along b, 160 along c and over 6800 normal to the bc plane, with a harmonic mean of 120. Their density-of-states mass, with all bands and valleys, is 37.6 mₑ. At the edge's own wavevector, the next band of its spin lies 0.01 eV lower. Among the states within 0.1 eV of the edge, that vertical distance falls to zero.", "The magnetic cell is twice as large as the crystal's primitive cell. That folds the bands, so the next band can be the same one, brought from another wavevector.", "The remaining notes are on the crystal's structure and ground state.", "The crystal lies 13 meV per atom above another structure of this formula, one from our own calculations in space group P2_1/c too but with its atoms arranged differently."], "on_the_method": {"known_error": "We have no test on magnets or on bands as narrow as its holes', whose masses depend strongly on the functional and the U, and whose real carriers often hop as small polarons."}}, "run_times": {"this_property": ["r²SCAN+U single point with band energies, 5 runs (24 atoms, 120 k-points, spin-polarised): from 58 s (bands at 56 k-points) to 7.7 min (bands at 320 k-points) on 16 vCPUs, summing to 21 min.", "BoltzTraP2, band interpolation and Boltzmann transport (24 atoms, 16 bands, 339 irreducible k-points): 7 s on 4 vCPUs (Intel Xeon).", "Together these used 5.7 vCPU-hours."]}}